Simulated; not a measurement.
{"formula": "RbKAgF4", "space_group": "Cmcm", "property": "relaxed structure and formation energy", "method": {"name": "r²SCAN", "program": "dft", "known_error": "On oxides and halides in our tests, it missed measured formation enthalpies by 0.07 eV per atom and volumes by 1% on average. Its competing phases and elements may have used any of our builds. Put on one zero, their energies agreed within 0.13 meV per atom in nine of ten, but about one magnetic run in fifty ended in another state."}, "notes": ["A learned potential took the relaxation's first steps, and DFT finished it. No distortion of lower symmetry was looked for, except any that an order of spins or orbitals brings, so the crystal may be unstable against one.", "The hull is built from a list of measured and predicted phases of these elements, in the same method. Most of those were relaxed by a learned potential and then loosely by DFT, which in a few left the potential's cell as it was.", "In our tests the cohesive energies of 22 transition metals missed by 0.4 eV per atom on average, and a compound carries its elements' errors in proportion.", "A label such as F1 counts that element's sites, in the structure's order.", "The formation energy is relative to bcc Rb, bcc K, fcc Ag and F₂ molecules.", "Our list of phases has no other structure of this formula, so none was compared.", "Without a U, r²SCAN can turn an insulating oxide or halide with moments into a metal.", "r²SCAN can give a metal moments that are too large, or that the real one lacks, and can choose the wrong order."], "caution": "Some of these results are doubtful; see the notes after them.", "values": {"formation_energy_eV_per_atom": -2.283, "energy_above_hull_meV_per_atom": 30, "cohesive_energy_eV_per_atom": 3.42, "band_gap_eV": 0.0, "states_at_fermi_level_per_eV_per_atom": 0.1, "unenhanced_sommerfeld_coefficient_mJ_per_K2_per_mol_of_atoms": 0.24, "density_g_per_cm3": 3.98, "volume_Å3_per_atom": 18.38, "magnetic_order": "ferromagnetic", "kind_of_order_is_decided_in_this_method": false, "net_moment_μB_per_formula_unit": 0.99, "dimensions_of_bonding": 3, "is_polar": false, "nearest_neighbours_Å": {"Ag–F": 2.14, "K–F": 2.62, "Rb–F": 2.67}, "neighbours": {"Rb": "9 F (1 at 2.67, 4 at 2.91 and 4 at 3.12 Å)", "K": "9 F at 2.62 to 3.13 Å", "Ag": "6 F (1 at 2.14, 1 at 2.16 and 4 at 2.20 Å) [AgF₆ octahedron]", "F1": "1 Ag at 2.16 Å, 3 K (1 at 2.62 and 2 at 3.13 Å) and 2 Rb at 3.12 Å", "F2": "1 Ag at 2.14 Å, 3 Rb (1 at 2.67 and 2 at 3.12 Å) and 2 K at 3.12 Å", "F3": "2 Ag at 2.20 Å (180° apart), 2 K at 2.86 Å and 2 Rb at 2.91 Å"}, "shortest_distances_of_other_pairs_Å": {"K–Ag": 3.58, "Rb–Ag": 3.62, "Rb–K": 3.74}, "lowest_mixture_of_other_formulas": [{"formula": "RbAgF3", "space_group": "I4/mcm", "share_of_atoms": 0.714, "formation_energy_eV_per_atom": -2.067, "structure_is_from": "the Materials Project"}, {"formula": "KF", "space_group": "Fm-3m", "share_of_atoms": 0.286, "formation_energy_eV_per_atom": -2.929, "structure_is_from": "the Materials Project"}], "energy_above_that_mixture_meV_per_atom": 30}, "structure": {"cell": {"a": 6.212, "b": 13.323, "c": 6.22}, "sites": [["Rb", "4c", 0, 0.107, 0.25], ["K", "4c", 0, 0.3876, 0.25], ["Ag", "4c", 0, 0.7462, 0.25], ["F", "4c", 0, 0.5844, 0.25], ["F", "4c", 0, 0.9065, 0.25], ["F", "8d", 0.25, 0.25, 0]], "relaxed_in": "r²SCAN", "before_relaxation": {"source": "a calculated one from the Alexandria database", "space_group": "Cmcm", "cell": {"a": 6.224, "b": 13.829, "c": 6.234}, "sites": [["Rb", "4c", 0, 0.1041, 0.25], ["K", "4c", 0, 0.3926, 0.25], ["Ag", "4c", 0, 0.7472, 0.25], ["F", "4c", 0, 0.5839, 0.25], ["F", "4c", 0, 0.9088, 0.25], ["F", "8d", 0.25, 0.25, 0]]}}, "notes_on_the_results": {"notes": ["The states at the Fermi level are averaged over about 0.1 eV. Its bands overlap so little that this average may be what gives it most of them, so they and the Sommerfeld coefficient are only rough.", "Through its 6 F, Ag shares corners with 4 Ag (Ag–F–Ag 180°). That count leaves out Rb and K.", "The magnetic order is undecided, since the lowest states are too close to rank with confidence.", "Any gap is under 0.05 eV, as the valence and conduction bands touch or nearly do."]}, "run_times": {"relaxation_and_ground_state": ["The learned potential PET-MAD, first guess at the structure, which DFT may not use (14 atoms): 12 s on 4 vCPUs (Intel Xeon).", "r²SCAN single point, 5 runs (14 atoms): from 12 s (96 k-points, light settings) to 46 s (96 k-points, spin-polarised, light settings) on 4 vCPUs (Intel Xeon), summing to 2.1 min.", "r²SCAN single point, 14 runs (spin-polarised): from 6 s (28 atoms, 48 k-points, light settings) to 72 s (28 atoms, 192 k-points) on 16 vCPUs, summing to 5.2 min.", "r²SCAN relaxation, 3 runs (spin-polarised): from 13 s (28 atoms, 36 k-points, 5 steps) to 30 s (28 atoms, 45 k-points, 5 steps) on 16 vCPUs, summing to 64 s.", "r²SCAN single point with band energies, 4 runs (14 atoms, 384 k-points, spin-polarised): from 17 s (bands at 4 k-points) to 37 s (bands at 62 k-points) on 16 vCPUs, summing to 1.7 min.", "Together these used 2.3 vCPU-hours."]}}